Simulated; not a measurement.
{"formula": "Ba2SrCu", "space_group": "Cmcm", "property": "electric field gradients and quadrupole couplings", "method": {"name": "r²SCAN+rVV10", "program": "dft", "known_error": "These runs use the DFT code's usual PAW data, as the ground state did."}, "notes": ["The gradients are for atoms at rest. Vzz is the tensor's principal value of largest size. A coupling is the size of eQVzz/h, for the isotope's tabulated quadrupole moment Q (Stone, IAEA, INDC(NDS)-0833, 2021).", "The gradients are those of the magnetic state, whose order, uneven filling of the orbitals or slight distortion can give a site a gradient or an asymmetry that the structure's symmetry forbids. Where it makes a site's atoms differ, the largest is given. An NQR line leaves out the hyperfine field of that order, which would split it.", "The remaining notes are on the crystal's structure and ground state.", "r²SCAN+rVV10 can give a metal moments that are too large, or that the real one lacks, and can choose the wrong order."], "caution": "Some of these results are doubtful; see the notes after them.", "values": {"sites": {"Ba": {"Vzz_1e21_V_per_m2": 2.49, "asymmetry": 0.17, "isotope": "137Ba", "quadrupole_coupling_size_MHz": 14.2, "highest_NQR_line_MHz": 7.13}, "Sr": {"Vzz_1e21_V_per_m2": 3.41, "asymmetry": 0.48, "isotope": "87Sr", "quadrupole_coupling_size_MHz": 25.2, "highest_NQR_line_MHz": 4.11}, "Cu": {"Vzz_1e21_V_per_m2": -3.41, "asymmetry": 0.87, "Vzz_axis": "along c", "isotope": "63Cu", "quadrupole_coupling_size_MHz": 18.2, "highest_NQR_line_MHz": 10.2}}}, "structure": {"cell": {"a": 4.34, "b": 14.344, "c": 11.364}, "sites": [["Ba", "8f", 0, 0.1394, 0.0755], ["Sr", "4c", 0, 0.4056, 0.25], ["Cu", "4c", 0, 0.7481, 0.25]], "relaxed_in": "r²SCAN+rVV10", "starting_structure": "a calculated one from the Alexandria database"}, "ground_state": {"method": "r²SCAN+rVV10", "program": "dft", "energy_above_hull_meV_per_atom": 85, "magnetic_order": "ferromagnetic", "kind_of_order_is_decided_in_this_method": false}, "notes_on_the_results": {"notes": ["At Ba and Sr, a coarser mesh of k-points may change the gradient by up to a quarter, or by 0.04 × 10²¹ V/m² where it is small.", "Where the asymmetry is near 1, Vzz's sign and axis say little.", "The remaining notes are on the crystal's structure and ground state.", "The magnetic order is undecided, since no order with opposed spins was tried."]}, "run_times": {"this_property": ["r²SCAN+rVV10 single point with electric field gradients (8 atoms, 1,176 k-points, spin-polarised): 2.5 min on 16 vCPUs (Intel Xeon).", "r²SCAN+rVV10 single point with electric field gradients on a coarser k-mesh as a check (8 atoms, 576 k-points, spin-polarised): 2.4 min on 16 vCPUs (Intel Xeon).", "Together these used 79 vCPU-minutes."]}}